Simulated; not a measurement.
{"formula": "Tl2Pb2Se3", "space_group": "C2/m", "property": "electric field gradients and quadrupole couplings", "method": {"name": "r²SCAN+rVV10", "program": "dft", "known_error": "In our tests on 74 crystals, 83 quadrupole couplings of various elements lay typically 10% from the measured ones, and within 25% four times in five, though small ones can be far off."}, "notes": ["The gradients are for atoms at rest. Vzz is the tensor's principal value of largest size. A site's number counts its element's sites in the structure's order.", "Spin–orbit coupling is left out, which can move the gradients at and beside Tl and Pb. In our tests it moved some heavy elements' by next to nothing, and Bi's in Bi₂Se₃ by over half.", "We haven't compared a gradient at Tl and Pb with measurement, so the known error doesn't cover it.", "The remaining notes are on the crystal's structure and ground state.", "The ground state's two gaps alone don't show whether spin–orbit coupling has inverted the bands.", "Without spin–orbit coupling, the gap in r²SCAN+rVV10 of a compound of Pb, Bi or Po can be far wider than the real one, as it is in PbTe and Bi₂Te₃.", "With spin–orbit coupling a gap in r²SCAN+rVV10 is usually too narrow, unless the bands are inverted, so it needn't be nearer the real one than the gap without."], "structure": {"cell": {"a": 14.459, "b": 4.318, "c": 6.818, "beta": 93.45}, "sites": [["Tl", "4i", 0.109, 0, 0.4049], ["Pb", "4i", 0.3685, 0, 0.1351], ["Se", "2a", 0, 0, 0], ["Se", "4i", 0.2746, 0, 0.7646]], "relaxed_in": "r²SCAN+rVV10", "starting_structure": "a calculated one from the Alexandria database"}, "values": {"sites": {"Tl": {"Vzz_1e21_V_per_m2": -8.25, "asymmetry": 0.16}, "Pb": {"Vzz_1e21_V_per_m2": -22.4, "asymmetry": 0.01, "Vzz_axis": "towards a neighbouring Se"}, "Se1": {"Vzz_1e21_V_per_m2": -6.66, "asymmetry": 0.03}, "Se2": {"Vzz_1e21_V_per_m2": 5.69, "asymmetry": 0.1}}}, "ground_state": {"method": "r²SCAN+rVV10", "program": "dft", "energy_above_hull_meV_per_atom": 32, "magnetic_order": "none"}, "notes_on_the_results": {"notes": ["By Löwdin's projections, Pb's p orbital along the axis of Vzz holds 0.60 electrons, and the two across it 0.53 each on average. These counts move charge from anions to cations, so they compare only between sites with like neighbours, and to about 0.03 electron. In our tests an imbalance of under 0.2 electron followed the gradient poorly."]}, "run_times": {"this_property": ["r²SCAN+rVV10 single point with electric field gradients (7 atoms, 200 k-points): 27 s on 4 vCPUs (Intel Xeon).", "r²SCAN+rVV10 single point (7 atoms, 200 k-points): 44 s on 4 vCPUs (Intel Xeon).", "Together these used 4.7 vCPU-minutes."]}}